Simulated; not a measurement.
{"formula": "ScRh2Ge", "space_group": "P4/mmm", "property": "electric field gradients and quadrupole couplings", "method": {"name": "r²SCAN", "program": "dft", "known_error": "In our tests on 74 crystals, 83 quadrupole couplings of various elements lay typically 10% from the measured ones, and within 25% four times in five, though small ones can be far off."}, "notes": ["The gradients are for atoms at rest. Vzz is the tensor's principal value of largest size. A coupling is the size of eQVzz/h, for the isotope's tabulated quadrupole moment Q (Stone, IAEA, INDC(NDS)-0833, 2021)."], "caution": "Some of these results are doubtful; see the notes after them.", "structure": {"cell": {"a": 4.144, "c": 3.487}, "sites": [["Sc", "1a", 0, 0, 0], ["Rh", "2e", 0, 0.5, 0.5], ["Ge", "1c", 0.5, 0.5, 0]], "relaxed_in": "r²SCAN", "starting_structure": "a calculated one from the Alexandria database"}, "values": {"sites": {"Sc": {"Vzz_1e21_V_per_m2": -1.25, "asymmetry": 0.0, "Vzz_axis": "along c", "isotope": "45Sc", "quadrupole_coupling_size_MHz": 6.63, "highest_NQR_line_MHz": 1.42}, "Rh": {"Vzz_1e21_V_per_m2": -2.96, "asymmetry": 0.53}, "Ge": {"Vzz_1e21_V_per_m2": 3.41, "asymmetry": 0.0, "isotope": "73Ge", "quadrupole_coupling_size_MHz": 16.2, "highest_NQR_line_MHz": 2.7}}}, "ground_state": {"method": "r²SCAN", "program": "dft", "energy_above_hull_meV_per_atom": 53, "magnetic_order": "none"}, "notes_on_the_results": {"notes": ["At Rh and Ge, a coarser mesh of k-points may change the gradient by up to a quarter, or by 0.04 × 10²¹ V/m² where it is small.", "The remaining notes are on the crystal's structure and ground state.", "Another structure of this formula, one from Alexandria in space group I4/mmm, lies 35 meV per atom below the crystal."]}, "run_times": {"this_property": ["r²SCAN single point with electric field gradients (4 atoms, 16,606 k-points): 8 s on 16 vCPUs (AMD EPYC).", "r²SCAN single point with electric field gradients (4 atoms, 6,272 k-points): 15 s on 4 vCPUs (AMD EPYC).", "Together these used 3.1 vCPU-minutes."]}}